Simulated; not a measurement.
{"formula": "Ti5Ge3", "space_group": "P6_3/mcm", "property": "Raman spectrum", "method": {"name": "harmonic modes at Γ, from force constants by perturbation theory in r²SCAN", "program": "The DFT code, with our own scripts for the modes and their symmetries", "known_error": "In our tests on 8 metals, half of 23 measured Raman lines were met within 2.1%, but three were 13 to 15% off."}, "notes": ["The lines' areas aren't calculated.", "The k-points can move a metal's low modes far: in our tests a denser mesh raised one by half in one metal, and made a large imaginary one real in another."], "caution": "Some of these results are doubtful; see the notes after them.", "structure": {"cell": {"a": 7.549, "c": 5.194}, "sites": [["Ti", "4d", "1/3", "2/3", 0], ["Ti", "6g", 0.251, 0, 0.25], ["Ge", "6g", 0.6108, 0, 0.25]], "relaxed_in": "r²SCAN", "starting_structure": "a measured one from the Crystallography Open Database"}, "values": {"lines_allowed_by_symmetry": 10, "strongest_line_cm-1": null, "strongest_line_percent_of_area": null, "strongest_line_efficiency_1e-9_per_cm_per_sr": null, "total_efficiency_1e-9_per_cm_per_sr": null, "lines": [{"frequency_cm-1": 105, "symmetry": "E1g", "kinetic_energy_and_motion": "Ge 63%, Ti 37%"}, {"frequency_cm-1": 143, "symmetry": "E2g", "kinetic_energy_and_motion": "Ge 64%, Ti 36%"}, {"frequency_cm-1": 161, "symmetry": "A1g", "kinetic_energy_and_motion": "Ge 55%, Ti 45%"}, {"frequency_cm-1": 176, "symmetry": "E2g", "kinetic_energy_and_motion": "Ti 83%, Ge 17%"}, {"frequency_cm-1": 210, "symmetry": "E2g", "kinetic_energy_and_motion": "Ge 60%, Ti 40%"}, {"frequency_cm-1": 211, "symmetry": "E1g", "kinetic_energy_and_motion": "Ti 83%, Ge 17%; stretches Ti–Ge"}, {"frequency_cm-1": 249, "symmetry": "A1g", "kinetic_energy_and_motion": "Ti 55%, Ge 45%"}, {"frequency_cm-1": 281, "symmetry": "E2g", "kinetic_energy_and_motion": "Ti 67%, Ge 33%; stretches Ti–Ge"}, {"frequency_cm-1": 296, "symmetry": "E1g", "kinetic_energy_and_motion": "Ti 81%, Ge 19%; stretches Ti–Ge"}, {"frequency_cm-1": 317, "symmetry": "E2g", "kinetic_energy_and_motion": "Ti 73%, Ge 27%; stretches Ti–Ge"}], "optical_modes_by_where_symmetry_allows_them": {"Raman": "2A1g + 3E1g + 5E2g", "infrared": "2A2u + 4E1u", "neither Raman nor infrared": "3A2g + B1g + 3B1u + 2B2g + 2B2u + 3E2u"}}, "ground_state": {"method": "r²SCAN", "program": "dft", "energy_above_hull_meV_per_atom": 0, "magnetic_order": "none"}, "notes_on_the_results": {"notes": ["In r²SCAN the crystal has no gap, so any laser would be in resonance.", "A separate calculation of its harmonic spectrum, by frozen waves, found no imaginary mode at its own wavevectors."]}, "run_times": {"this_property": ["r²SCAN DFPT Γ-point phonons with their ground state (16 atoms, 490 k-points): 14 min on 16 vCPUs (AMD EPYC)."]}}